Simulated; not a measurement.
{"formula": "Eu3GdO4Cl4", "space_group": "Pmm2", "property": "magnetic ordering temperature, exchange couplings and magnons", "method": {"name": "r²SCAN+U (U = 5.4 eV on Eu and 6.6 eV on Gd) linear response, with a classical Monte Carlo", "program": "The DFT code and UppASD 6.0.2", "known_error": "Our tests had too few crystals with such spins to give its error."}, "notes": ["These values belong to the calculated collinear order, which may well not be the real one, and another order would have others.", "The spins are turned slightly, with all the electrons free to relax, and the energy is mapped on E = −Σ J e·e over pairs of unit vectors, so a positive J favours parallel spins.", "The response is on a k-mesh of 108 points, with 132 empty bands and a smearing of 0.05 eV.", "The Curie–Weiss temperature is much rougher than an ordering temperature, and can have the wrong sign where couplings compete.", "The model leaves out the spins' dipolar energy, which matters where they order at a few kelvin.", "With a U the couplings and magnons may still be too strong. Classical spins order too low, which can hide that in the temperature.", "An element's sites are numbered as they come in the structure.", "The remaining notes are on the crystal's structure and ground state.", "r²SCAN puts Eu's filled 4f levels too high, which narrows the gap of a compound of divalent Eu or closes it, and its volume can be 5% too small. It also binds trivalent Eu too weakly, by about 0.6 eV for each Eu atom beyond its usual error, in our test against measurement.", "Beside the open 4f shell of trivalent Ce, Eu or Yb, the gap in r²SCAN usually opens at the 4f levels, and was 4 to 8 times too narrow in our tests on five oxides.", "r²SCAN can choose the wrong magnetic order, or give one to a crystal that really has none."], "caution": "Some of these results are doubtful; see the notes after them.", "values": {"curie_temperature_K": null}, "structure": {"cell": {"a": 3.93, "b": 7.859, "c": 6.88}, "sites": [["Eu", "1a", 0, 0, 0], ["Eu", "2h", 0.5, 0.2498, 0.3474], ["Gd", "1b", 0, 0.5, 0.0042], ["O", "1c", 0.5, 0, 0.1739], ["O", "1d", 0.5, 0.5, 0.1717], ["O", "2g", 0, 0.2502, 0.1729], ["Cl", "1a", 0, 0, 0.5426], ["Cl", "1b", 0, 0.5, 0.5421], ["Cl", "2h", 0.5, 0.2523, 0.8069]], "relaxed_in": "r²SCAN", "starting_structure": "a guess, made by putting other elements into another crystal's structure, and relaxing or resizing it with learned potentials"}, "ground_state": {"method": "r²SCAN", "program": "dft", "energy_above_hull_meV_per_atom": 1, "magnetic_order": "ferromagnetic", "kind_of_order_is_decided_in_this_method": false}, "notes_on_the_results": {"notes": ["None of the figures below is given as a value, since its Eu has the moment of the trivalent ion, whose real orbital moment cancels its spin, so that the real crystal may lack the model's spins on Eu.", "In this calculation it is an insulator. Its spins are Eu1 6.00, Eu2 6.00 and Gd 6.99 μB, with what they induce around them.", "The chief couplings in meV, each with the first atom's number of such neighbours: Eu2–Gd −0.61 (2 at 3.65 Å); Eu1–Eu2 −0.24 (4 at 3.66 Å), +0.08 (4 at 5.28 Å); Eu1–Gd −0.11 (2 at 3.93 Å); Eu1–Eu1 −0.28 (2 at 3.93 Å); Eu2–Eu2 −0.09 (4 at 3.93 Å); Gd–Gd −0.20 (2 at 3.93 Å).", "All of one atom's couplings add up to: Eu1 −1.51, Eu2 −1.78, Gd −2.87 meV. The model fades them out between 7 and 14 Å, and each sum is of the faded ones, though the chief couplings are given whole.", "Cooled in UppASD, the model ends in a spiral or canted state, 1.7 meV per spin below this order. In that state the Eu2–Gd pairs at 3.65 Å that are parallel in this order have a mean cosine of −1.00, and the Eu1–Eu2 pairs at 3.66 Å that are parallel in this order have a mean cosine of −0.78.", "In a classical Monte Carlo (UppASD) the cooled state orders at 2.3 K, against 6.2 K in mean field. That state isn't the collinear order that was calculated. Couplings from small turns may not hold so far from the calculated order, so they suggest only that turning some spins would lower it. The Curie–Weiss temperature is −7.9 K for these classical spins.", "In our tests this response put near neighbours' couplings up to about 4 meV too far in favour of the order that it started from. With couplings as weak as these, that can decide whether the order is stable, and raise its temperature and its magnons' energies and speeds.", "With the same couplings, quantum spins that all had one S would have mean-field and Curie–Weiss temperatures (S + 1)/S times as large as these classical ones. But the model's moments differ in size, and if the real spins do too, no such factor holds.", "The remaining notes are on the crystal's structure and ground state.", "Its Eu has a moment of about 6 μB, which marks it as trivalent, or nearly so. The real trivalent ion has no moment in its ground state, since its orbital moment, which is left out here, cancels its spin. r²SCAN also puts its one empty majority-spin 4f level at or just above the Fermi level, which closes any real gap or makes it far too narrow.", "The magnetic order is undecided, since the lowest states are too close to rank with confidence."]}, "run_times": {"this_property": ["r²SCAN+U single point (12 atoms, 72 k-points, spin-polarised, light settings): 2.3 min on 4 vCPUs (Intel Xeon).", "r²SCAN+U single point with exchange couplings (12 atoms, 108 k-points, spin-polarised): 14 min on 16 vCPUs (Intel Xeon).", "UppASD, classical Heisenberg Monte Carlo temperature scan with the model's ground state (4 spins and 392 couplings per cell, supercells of some thousands of spins): 46 s on 16 vCPUs (Intel Xeon).", "Together these used 4.1 vCPU-hours."]}}